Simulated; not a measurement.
{"formula": "K2CaZrSe4", "space_group": "P2/m", "property": "orbital make-up of the electronic states", "method": {"name": "r²SCAN+rVV10, with Löwdin's projections of the states", "program": "our DFT code", "known_error": "In our tests on 61 crystals, our DFT code and VASP agreed within 0.05 eV on a centre and 1 point on a share nine times in ten, but another choice of orbitals often changes a share by 10 to 60% of itself, and typically moves a centre by 0.1 eV, or by 0.3 for an early metal's d and 0.7 for a metal's p."}, "notes": ["Our DFT code projects the states on free atoms' orbitals, made orthogonal by Löwdin's method, and our own script averages over energy, so counts and shares are approximate.", "A shell's centre is the mean energy of the middle 80% of its filled states, over all its element's atoms, and its marks are the means around their 10% and 90% points. Its count includes its share of the bonds, so a formally empty shell has one too.", "Energies are from the valence-band top, and states are counted down to −17 eV. A shell may have gaps between its marks, so its centre is a mean and needn't be a level. Weight in a distant band can pull a mark far out, and the centre too.", "The shares of the highest filled and the lowest empty state are means over any states that are degenerate with them. Those within 0.3 eV can differ, since a flatter band nearby can outweigh that state.", "The rest of the states lies in shells that aren't named, such as most elements' outer s, or in no orbital, as between the atoms. Most metals' empty p shells aren't projected on, so their neighbours' counts and shares take in part of that weight.", "The empty d shell of Ca is projected on for the shares, and not for the counts.", "The d shell of Ca is wide enough to take in part of the neighbours' states, so its weight in the filled states can be too high.", "These states are calculated without spin–orbit coupling, which would split Se 4p."], "caution": "The crystal's structure or ground state is in some doubt; see the notes after the results.", "values": {"filled_shells": {"K 3p": {"electrons_per_atom": 6.0, "centre_eV": -13.54, "lower_mark_eV": -14.0, "upper_mark_eV": -12.9}, "Zr 4d": {"electrons_per_atom": 2.5, "centre_eV": null, "lower_mark_eV": null, "upper_mark_eV": -1.6}, "Se 4p": {"electrons_per_atom": 5.0, "centre_eV": -1.89, "lower_mark_eV": -3.2, "upper_mark_eV": -0.7}}, "shares_within_0.3_eV_of_the_valence_band_top_percent": {"Se 4p": 95, "Zr 4d": 2, "Ca 3d": 2, "the rest": 2}, "shares_within_0.3_eV_of_the_conduction_band_bottom_percent": {"Zr 4d": 80, "Se 4p": 9, "Ca 3d": 1, "the rest": 10}, "shares_of_the_highest_filled_state_percent": {"Se 4p": 99, "the rest": 1}, "shares_of_the_lowest_empty_state_percent": {"Zr 4d": 81, "Se 4p": 5, "Ca 3d": 3, "the rest": 12}}, "structure": {"cell": {"a": 7.179, "b": 4.081, "c": 7.855, "beta": 107.04}, "sites": [["K", "1a", 0, 0, 0], ["K", "1e", 0.5, 0.5, 0], ["Ca", "1f", 0, 0.5, 0.5], ["Zr", "1g", 0.5, 0, 0.5], ["Se", "2m", 0.2588, 0, 0.7048], ["Se", "2n", 0.2838, 0.5, 0.2986]], "relaxed_in": "r²SCAN+rVV10", "starting_structure": "a calculated one from the Alexandria database"}, "ground_state": {"method": "r²SCAN+rVV10", "program": "our DFT code", "energy_above_hull_meV_per_atom": 22, "magnetic_order": "none"}, "notes_on_the_results": {"notes": ["Part of Zr 4d lies far down, among the s bands, which pull its lower mark down to −8.3 eV, and can pull its centre too, which comes out at −2.79 eV, so neither is given as a value.", "The highest energy at which K 3p holds most of the states is −13.05 eV, and the next band begins 0.25 eV above that.", "The remaining notes are on the crystal's structure and ground state.", "The crystal lies 22 meV per atom above another structure of this formula, one from our own calculations in space group C2/c.", "At its size, the gap in r²SCAN+rVV10 is typically 20 to 40% too narrow, by our tests, and can be under half the real one."]}, "run_times": {"this_property": ["Our DFT code, r²SCAN+rVV10 single point with density of states, 2 runs (8 atoms, 96 k-points, 896-point k-mesh for the density of states): 35 to 41 s each on 16 vCPUs (Intel Xeon).", "Of these, the runs added for the analysis of the shells (methods run: r²SCAN+rVV10) used 9.3 vCPU-minutes.", "Of these, the runs added for the analysis of the band edges (methods run: r²SCAN+rVV10) used 11 vCPU-minutes.", "A calculation may also rest on runs that weren't added for it."]}}